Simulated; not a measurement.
{"material": "amorphous SiO₂/largely crystalline HfO₂ with an oxide layer of 50% Sc and 50% Ta, at 10.9×10¹⁴ cations/cm²", "family": "thinner and thicker dipole layers between amorphous silica and largely crystalline hafnia", "design": {"dopant": "Ta", "codopant": "Sc", "share": 50, "cations": 12}, "added_cations_1e14_per_cm2": {"Sc": 5.44, "Ta": 5.44}, "method": "Learned potentials made this structure. NEP89 quenched the two films, and PET-MAD relaxed them, and then, with every mass set to 25 u, melted the middle of the stack at 5000 K, held it at 3200 K for 4.5 ps, cooled it to 1400 K in 9 ps and then to 100 K, and relaxed it. r²SCAN in our DFT code at 500 eV (PAW, Γ point, dipole correction) then relaxed it for up to 12 steps, towards 0.12 eV/Å. Atoms tagged 0 stayed where the potentials put them, and those tagged 2 moved as one body. The undoped stacks' and crystalline oxides' values were calculated beforehand in our DFT code, with the same PAW files. A threshold shift is the vacuum step of a blank, which is the same stack with a layer of HfO₂, less this stack's. The blank's layer has as many cations as this one. What HSE06 adds to the blank is taken from a blank with eight. No cell was tested for whether bonds still join the silica to the hafnia.", "check_against_measurements": {"summary": "At these doses this method failed its check, on La, Al and Y. With 4 cations their shifts from the blank were 0.165 V off (root mean square), where predicting no shift gives 0.166, and with 12 they were 0.37 V off, against 0.29. From the stack with no layer, which wasn't the check's zero, they were 0.05 and 0.20 V off. At both doses the three came out in the measured order, and differences between them were 0.04 and 0.31 V off, against 0.26 and 0.47 for predicting none. The measured values were interpolated or scaled from other doses. The other elements, and the gap, thickness and energy, are unchecked.", "properties": {}}, "limits": "There is no silicon channel, gate metal or fixed charge, and the layer was put at the interface by hand. The potentials have no explicit long-range electrostatics. PET-MAD's energies favour large dipoles more than r²SCAN's do, so it probably exaggerates differences between layers. The slab's free faces can set its gap. The melt's height is fixed by an assumed volume for each oxide, which the added thickness mostly repeats.", "zero_of_the_shifts": "The blank only adds HfO₂ to HfO₂, which should shift nothing, yet its vacuum step lies 0.41 ± 0.05 V from that of the stack with no layer, for an unknown cause. So the zero of these shifts is unsure by about that much, and those from the blank were mostly more negative than the measured ones. This layer's mean shift is negative from the blank and positive from the stack with no layer, so the calculation doesn't show which way it moves a threshold.", "cells": 128, "threshold_shift_V": {"mean": -0.111, "standard_error": 0.075}, "added_thickness_angstrom": {"mean": 4.075, "standard_error": 0.022}, "slab_gap_r2SCAN_plus_HSE06_opening_eV": {"mean": 4.795, "standard_error": 0.045}, "energy_per_cation_from_crystalline_oxide_eV": {"mean": 0.19, "standard_error": 0.022}, "single_cells_shifts_V": [0.45, -0.01, 0.56, 1.06, -0.97, 1.85, 0.36, -0.39, -1.61, 0.02, -0.16, 0.87, 1.1, 1.07, 0.07, -1.07, 1.06, -0.28, -0.96, -0.03, 0.11, -0.35, 0.68, 1.31, -1.07, -1.05, -0.04, 0.24, -0.52, -0.51, -0.58, -0.55, -1.57, 0.04, -0.84, 0.12, -1.55, -0.5, -0.97, -0.69, -0.56, 0.36, -0.26, 0.19, -0.25, 0.02, 0.77, 0.1, -0.42, -0.51, -0.64, 1.31, -1.09, 0.27, 0.83, -0.64, 0.81, 0.07, -0.49, -0.28, -0.12, -0.37, 0.37, -1.31, -0.46, -0.85, -2.16, 0.08, 0.25, 0.87, -0.01, -0.15, 0.48, 0.09, -0.7, -0.55, -0.28, 0.16, -1.83, 0.69, 0.95, -0.02, 1.53, -0.32, -0.29, 0.4, 0.55, -0.86, 0.1, -0.48, -0.0, -1.13, -1.07, -0.63, -1.59, -0.94, -0.21, 0.11, -1.37, 0.87, 0.61, 0.11, -0.52, -0.62, 0.48, -0.97, 0.14, 1.81, -2.31, 1.72, -0.31, -0.64, 1.14, -1.44, 0.93, -0.39, 2.12, -0.68, 0.35, -0.2, 0.07, 0.47, 0.49, 0.9, -0.26, -2.22, 0.29, 0.64], "report": "Means over 128 cells, each ± its standard error. Learned potentials melted, quenched and relaxed them, and r²SCAN relaxed their middles further.\nThreshold shift from the blank: −0.11 ± 0.08 V. Single cells scatter by 0.85 V, with quartiles of −0.63, −0.08 and +0.41 V.\nThat is a dipole of −0.03 ± 0.02 D for each added cation, counted positive where the hafnia's side is positive.\nFrom the stack with no layer, the shift would be +0.30 ± 0.07 V. At this dose that zero came nearer the measurements, on the three elements that were compared. The two zeros give opposite signs here.\nFormal ionic charges on the same atoms, with no electronic screening, would give +0.08 ± 0.35 V from the blank.\nIn 4 of the cells, HSE06 at fixed atoms moves the shift by +0.01 ± 0.01 V. That isn't included.\nMeasured with Sc alone, in other stacks: −0.05 V for a whole film of its oxide, with fixed charge taken out (Adachi et al., ECS Transactions 11(4), 157, 2007).\nMeasured with Ta alone, in other stacks: about +0.1 V from a cap of unknown dose (Sato et al., VLSI Symposium 2008).\nSc: effective coordination number 4.8, with Sc–O bonds of 2.07 Å. Of its oxygens, 28% also bind Si and 48% Hf. Its depths have a standard deviation of 2.3 Å.\nTa: effective coordination number 5.0, with Ta–O bonds of 1.94 Å. Of its oxygens, 20% also bind Si and 48% Hf. Its depths have a standard deviation of 2.0 Å.\nAgainst the stack with no layer, Si–O–Si bridges change by −1.5 ± 0.2 a cell, and oxygens on just one Si by +3.1 ± 0.4. Against the blank, whose HfO₂ itself opens about two bridges, they change by +0.9 ± 0.2 and −1.7 ± 0.4.\nThickness added to the stack with no layer: +4.08 ± 0.02 Å. The melt was held 4.03 Å taller, by an assumed 37.0 Å³ for each added cation with its oxygen, so this thickness mostly repeats an input.\nGap of the whole slab: 4.79 ± 0.04 eV, against 5.10 in the blank. It is r²SCAN's mean of 3.71 eV, plus the 1.09 eV that HSE06 adds in 4 of the cells.\nIn r²SCAN the highest filled state lies 95% on O, with 28% in the two unmelted outer layers. In r²SCAN the lowest empty state lies 43% on Ta, 35% on O, 12% on Hf, 9% on Sc, with 11% in the two unmelted outer layers. A state's shares are as our DFT code divides it among the atoms, and another division would give other shares.\nEnergy to take in a cation from Sc₂O₃ (space group 206, relaxed in r²SCAN in VASP) and Ta₂O₅ (space group 15, relaxed in r²SCAN in VASP): +0.19 ± 0.02 eV. It includes what the fast quench leaves in the glass.\nThe blank's layer has as many cations as this one. What HSE06 adds to the blank is taken from a blank with eight. No cell was tested for whether bonds still join the silica to the hafnia.\nr²SCAN's root mean square force on the melted atoms was 0.17 eV/Å before it relaxed them. The largest force left in a cell has a median of 0.10 eV/Å, and is at most 2.42.", "run_times": ["melt and quench of 2 cells with the learned potential PET-MAD, 64 runs (180 atoms): 2,666 to 7,675 s each on 4 vCPUs (AMD EPYC, Intel Xeon).", "r²SCAN relaxation in our DFT code, 128 runs (180 atoms): 144 to 955 s each on 16 vCPUs (AMD EPYC, Intel Xeon).", "HSE06 single point in our DFT code, 4 runs (180 atoms): 532 to 933 s each on 16 vCPUs (AMD EPYC)."]}